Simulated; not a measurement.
{"material": "amorphous Si₅₀B₂₅Na₂₅ oxide", "nominal_atomic_percent": {"B": 10.0, "Na": 10.0, "O": 60.0, "Si": 20.0}, "how_its_cells_were_made": "The learned potential PET-MAD-S 1.6 cooled 6 melts of about 100 atoms (starting temperature 3900 to 4400 K) at 110 to 120 K/ps, with its pressure corrected to DFT's, to 45% of their starting temperature, and then to 300 K in a few ps. VASP, in r²SCAN+rVV10 without spin, then relaxed each glass's atoms and volume at 0 K. Springs kept the hot anions from pairing. So fast a quench leaves more disorder than a real glass has, and the composition may really crystallise or unmix.", "cells": 6, "density": {"method": "The volume that VASP's r²SCAN+rVV10 gave after the learned potential's quench.", "known_error": "It was 4% from the measured density (root mean square) in 45 oxide glasses and dense films.", "caution": "Some of these results are doubtful; see the notes after them.", "g_per_cm3": 2.2, "notes_on_the_results": {"caution": ["In cell 2, 8.7% of the volume lies over 2.2 Å from any atom, where another cell of this glass has 2%. Such holes can put the density, the conductivity and the dielectric constants far under a dense film's."]}}, "thermal_conductivity": {"method": "Calculated by the harmonic theory of Allen and Feldman, in r²SCAN+rVV10 without spin, by our plane-wave PAW DFT code. That relaxed each cell's atoms again at its volume, to 0.003 eV/Å, and found its force constants by perturbation theory, at 500 eV and Γ. They were interpolated to 4×4×4 wavevectors, with the long-ranged forces of the Born charges. A mode's diffusivity sums its couplings to the others by the heat flux, and we gave that sum's delta function a Gaussian's standard deviation of 1.4 to 1.5 meV, which is four spacings of the lower half of the modes. The modes have Bose–Einstein statistics, and the structure is frozen at every temperature. Anharmonicity, the long free paths of sound waves, any electrons' heat and a film's interfaces are left out.", "known_error": "It usually reads low, and it failed its check on films. For about 55 bulk oxide glasses at room temperature, it gave a median 0.8 of the measured value, and 0.65 to 1.1 for eight in ten. About a quarter of those were measured as diffusivities, which we multiplied by our own heat capacities. For 19 oxide and nitride films the median was 0.8 too, but that range was 0.5 to 1.6, and it predicted the changes between one laboratory's films no better than assuming none. In–Zn and In–Ga–Zn oxides read 0.45 to 0.75, and no oxide of Hf or Zr could be checked. Other temperatures are nearly unchecked, and the cold values can be much lower still, as Si₃N₄'s was at 100 K.", "numerical_tests": "In tests on three to fourteen oxide cells each, other k-points, a higher cutoff or HSE06 moved the value at 300 K by under 2%. Twice the atoms moved Al₂O₃'s by 2%, and SiO₂'s by −1 ± 8%. VASP's force constants, with our own sum, agreed within 3% in two cells.", "cautions": ["Some of these results are doubtful; see the notes after them."], "at_300_k_w_per_m_k": 0.678, "its_standard_error_over_the_cells": 0.03, "by_cell_at_300_k_w_per_m_k": {"1": 0.751, "2": 0.608, "3": 0.64, "4": 0.651, "5": 0.809, "6": 0.61}, "thermal_diffusivity_at_300_k_mm2_per_s": 0.376, "by_temperature_w_per_m_k": {"100 K": 0.367, "150 K": 0.488, "200 K": 0.572, "250 K": 0.632, "300 K": 0.678, "400 K": 0.743, "500 K": 0.784, "600 K": 0.812}, "notes_on_the_results": {"cautions": ["In cell 6, some interpolated modes away from Γ are imaginary, and are left out."]}}, "minimum_thermal_conductivity": {"method": "Cahill and Pohl's formula, for comparison, with the speeds of sound from Voigt's averages of VASP's r²SCAN+rVV10 elastic constants. For those a learned potential proposed how the ions follow a strain.", "known_error": "For about 75 oxides and nitrides, the value at 300 K was a median 1.0 times the measured one, and 0.7 to 1.6 for eight in ten. Such cells' Young's moduli average about a fifth under the measured ones, so the speeds are probably a tenth low.", "longitudinal_and_transverse_speeds_km_per_s": [4.95, 2.85], "at_300_k_w_per_m_k": 0.92, "at_high_temperature_w_per_m_k": 1.0}, "thermodynamics": {"method": "Our harmonic sums over the same r²SCAN+rVV10 modes of our DFT code, at constant volume.", "known_error": "They weren't checked against measurements. They leave out anharmonicity, expansion, the glass transition and the configurational entropy.", "heat_capacity_j_per_g_k": {"100 K": 0.336, "150 K": 0.492, "200 K": 0.62, "250 K": 0.726, "300 K": 0.816, "400 K": 0.956, "500 K": 1.05, "600 K": 1.12}, "vibrational_entropy_at_300_k_j_per_k_and_mole_of_atoms": 16.0, "zero_point_energy_mev_per_atom": 102.0}, "vibrations": {"method": "Our sums over the same harmonic r²SCAN+rVV10 modes and Allen–Feldman diffusivities of our DFT code, with the cells pooled. A participation ratio is 1 where all atoms share a mode's energy equally.", "known_error": "They weren't checked against measurements. In four cells of various glasses, VASP's wavenumbers agreed within about 5 cm⁻¹ (root mean square). So small a cell describes the lowest band poorly, and overstates a localised mode's participation ratio.", "columns": ["per cent of the modes", "their mean diffusivity in mm²/s", "per cent of the conductivity at 300 K", "their mean participation ratio at Γ", "per cent of the infrared intensity at Γ, by the Born charges of every cell"], "by_wavenumber_per_cm": {"0 to 100": [8.5, 0.64, 23.4, 0.33, 0.4], "100 to 200": [14.4, 0.474, 28.5, 0.34, 1.3], "200 to 300": [12.2, 0.378, 18.0, 0.38, 1.8], "300 to 400": [10.5, 0.339, 12.3, 0.42, 3.2], "400 to 500": [9.6, 0.286, 8.3, 0.39, 6.2], "500 to 600": [5.9, 0.177, 2.7, 0.29, 2.8], "600 to 700": [5.8, 0.183, 2.1, 0.24, 3.0], "700 to 800": [5.8, 0.192, 1.9, 0.25, 4.3], "800 to 900": [4.9, 0.108, 0.7, 0.18, 6.7], "900 to 1000": [4.4, 0.086, 0.4, 0.12, 12.1], "1000 to 1100": [6.9, 0.181, 0.9, 0.16, 25.2], "1100 to 1200": [5.7, 0.215, 0.7, 0.18, 12.0], "1200 to 1300": [1.4, 0.102, 0.1, 0.06, 4.1], "1300 to 1400": [1.8, 0.098, 0.0, 0.05, 7.7], "1400 to 1500": [1.7, 0.157, 0.1, 0.04, 7.5], "1500 to 1600": [0.6, 0.047, 0.0, 0.03, 1.7], "1600 to 1700": [0.1, 0.003, 0.0, 0.03, 0.1]}}, "dielectric_response": {"method": "Perturbation theory in r²SCAN+rVV10 by our DFT code, on a shifted 2×2×2 mesh, with the ions' part from the harmonic modes at Γ. One soft mode can dominate that part in a cell, so these are medians over every cell.", "known_error": "These weren't themselves checked against measurements. In 356 oxide cells both constants were a median 2% above those of a method in VASP, whose static constant erred by about 25% against measured oxides. That one was 1.6 to 1.8 times too high for five of nine films with much La or Zr, and only 0.4 to 0.6 of the four highest measured constants, those of Nb₂O₅, SrTa₂O₆, LaLuO₃ and a bismuth borate.", "electronic_dielectric_constant": 2.17, "static_dielectric_constant": 5.11, "mean_born_charges_e": {"B": 2.12, "Na": 1.08, "O": -1.56, "Si": 3.08}}, "run_times": ["r²SCAN+rVV10 relaxation, perturbation theory with a field and Allen–Feldman sums in our DFT code, 6 runs (100 atoms): 333 to 647 s each on 16 vCPUs (AMD EPYC, Intel Xeon)."]}